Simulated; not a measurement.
{"step": "CHCHCHCHCH* → CHCHCHCHC* + H*", "face": "Rh(111)", "about": "Part of a network of reactions for the thermal atomic layer deposition of Rh on itself. The slab was cut from the crystal at rev-vdW-DF2's lattice (a = 3.811 Å), and is 6.6 Å thick, with its lowest 50% of atoms held. In rev-vdW-DF2's tests of this slab with Cl, CO and an adatom, a finer k-mesh than the energies' moved an energy of adsorption by up to 0.01 eV (0.6%), a wider cell (where the site was the same) by 0.04 eV (2.1%), and more held layers by 0.06 eV (3.0%), where the percentages are of those energies' mean size. The clean slab has no moment in rev-vdW-DF2, but r²SCAN+rVV10 has a magnetic state that is 3 meV an atom lower, which isn't used.", "method": "Plane-wave PAW DFT in our DFT code. rev-vdW-DF2 made the structures and vibrations, from starts that learned potentials proposed, and r²SCAN+rVV10, optB88-vdW and RPBE are single points on those structures. optB88-vdW is close kin to rev-vdW-DF2, so their agreement shows little, and RPBE has no dispersion, so it binds large fragments too weakly. A star marks what is adsorbed. Each fragment is alone in its cell on a clean face, where a film that grows is crowded and rough. Energies are electronic, with no zero-point energy unless they say so. The slab is Rh64, with its lowest 32 atoms held, in a cell of 1.01 nm² by 22.5 Å, with a dipole correction. Its k-mesh is 2×2 shifted for structures and 3×3 shifted for energies, which are extrapolated from a Gaussian smearing of 0.2 eV. Each energy had a search for lower electronic states. rev-vdW-DF2's also tested for a magnet, and the other methods have spin only where it found one. Wavenumbers are with the slab held still, so by the reduced mass the stretch of a bond to one of its atoms is too low, by up to about half where that atom is much the lighter. Reactants and products are each at their lowest found, and apart, from runs that aren't among those timed here. Atoms count as bonded within 1.22 times the sum of their covalent radii plus 0.1 Å, and hollows of different stacking aren't told apart.", "search": "The learned potential PET-MAD began 18 scans and 40 guesses with the bonds half made, and refined the lowest, which it also tried at 24 other places. Another learned potential climbed from 32 copies of the lowest tops. DFT tried 2 of the lowest paths, and a lower one may exist. Moves between sites and conformers are taken to be faster than the step. One calculator jumped between all these structures, which is the likely cause of any warning on its trajectory's energy.", "known_errors": ["Against 15 barriers of small molecules on Ru, Rh, Ir and NiAl, derived from measurements (three are those of functionals that match molecular beams, one of them RPBE), the mean absolute error was 0.41 eV (46% of the mean size) in rev-vdW-DF2, 0.50 (55%) in r²SCAN+rVV10, 0.35 (39%) in optB88-vdW and 0.16 (18%) in RPBE. On average rev-vdW-DF2 put the 7 from the gas 0.56 eV (77%) too low, the 5 splittings on the surface 0.29 eV (31%) too low and the 3 recombinations 0.28 eV (22%) too high. In rev-vdW-DF2, 29 differences between them of over 0.2 eV (0.87 on average) were 58% off, and 86% had the right sign. So rev-vdW-DF2 missed our pass mark (0.2 eV and 25%, with differences under 50% off and 85% right in sign). RPBE met it. Trends between faces are barely tested. No measured case had a halogen, a precursor or a large ligand, or was on Mo or a silicide.", "A random 162 steps were searched again on PET-MAD alone, about three times as hard and from another seed. In rev-vdW-DF2 its top was over 0.1 eV lower (about 14% of a typical barrier) in 24, and that much higher in 11. Only 10 of the lower ones were converged saddles that lead to the products, and those were at most 0.5 eV lower.", "As a test of the program alone, VASP made r²SCAN+rVV10 single points on the same structures for 1099 steps of smaller fragments without spin. Its barriers differed from our DFT code's by a mean 0.004 eV (0.6% of their mean size), and by at most 0.03."], "outcome": "The top is a saddle that was converged on DFT's forces, with a negative curvature along its mode. DFT relaxations from its two sides gave the structures before and after it. Those could stop at 0.05 eV/Å, so either may be a shelf and no true minimum.", "top_above_the_reactants_eV": {"rev-vdW-DF2": 0.33, "r²SCAN+rVV10": 0.31, "optB88-vdW": 0.38, "RPBE": 0.37, "range": "0.07 eV, 20% of their mean size (0.07 eV without RPBE)"}, "reaction_energy_eV": {"rev-vdW-DF2": -0.25, "r²SCAN+rVV10": -0.31, "optB88-vdW": -0.2, "RPBE": -0.22, "range": "0.11 eV, 45% of their mean size (0.11 eV without RPBE)", "signs": "agree"}, "rates": {"about": "By transition-state theory, at kT/h over the highest in free energy of the top and the two sides, with no tunnelling, diffusion or count of equivalent paths. Where two fragments meet, a constant is per site, and is to be multiplied by both coverages. The adsorbate's atoms vibrate harmonically on a rigid slab, with imaginary modes and those under 50 cm⁻¹ raised to that, which understates the entropy of what is loosely bound.", "°C": [200, 300, 400], "forward": {"rev-vdW-DF2_zero_point_change_to_the_top_eV": -0.12, "rev-vdW-DF2_prefactor_over_the_top_at_300_°C_per_s": "8.4e+12", "log10_rate_constant_per_s": {"rev-vdW-DF2": [10.6, 11.0, 11.4], "r²SCAN+rVV10": [10.8, 11.2, 11.5], "optB88-vdW": [10.0, 10.6, 11.0], "RPBE": [10.2, 10.7, 11.1], "range": [0.8, 0.6, 0.5], "range_without_RPBE": [0.8, 0.6, 0.5]}}, "backward": {"rev-vdW-DF2_zero_point_change_to_the_top_eV": -0.02, "rev-vdW-DF2_prefactor_over_the_top_at_300_°C_per_s": "1.2e+13", "log10_rate_constant_per_s": {"rev-vdW-DF2": [7.0, 8.1, 8.9], "r²SCAN+rVV10": [6.5, 7.7, 8.6], "optB88-vdW": [6.9, 8.0, 8.8], "RPBE": [6.9, 8.0, 8.8], "range": [0.5, 0.4, 0.3], "range_without_RPBE": [0.5, 0.4, 0.3]}}}, "in_rev-vdW-DF2": {"apart": {"CHCHCHCHCH*": "C to 3 Rh; C to 1 Rh (×3); C to 2 Rh", "CHCHCHCHC*": "C to 3 Rh; C to 1 Rh (×3); C to 2 Rh", "H*": "H to 3 Rh"}, "along_the_path": {"before": {"eV_against_the_top_on_the_structures_mesh": -0.29, "parting_C9–H10_Å": 1.13, "bonded": "C to 2 Rh; C to 1 Rh (×3); C to 3 Rh"}, "top": {"eV_against_the_top_on_the_structures_mesh": 0.0, "parting_C9–H10_Å": 1.57, "bonded": "C to 2 Rh; C to 1 Rh (×3); C to 3 Rh; H to 1 Rh"}, "after": {"eV_against_the_top_on_the_structures_mesh": -0.61, "parting_C9–H10_Å": 3.23, "bonded": "C to 2 Rh; C to 1 Rh (×3); C to 3 Rh; H to 3 Rh"}}, "at_the_top": {"bonds_to_the_slab_Å": {"C1–Rh(s)": [2.03, 2.06], "C3–Rh(s)": [2.17], "C5–Rh(s)": [2.27], "C7–Rh(s)": [2.17], "C9–Rh(s)": [1.98, 2.0, 2.06], "H10–Rh(s)": [1.64]}, "own_bonds_Å": {"C1–C3": 1.46, "C3–C5": 1.43, "C5–C7": 1.46, "C7–C9": 1.43}, "bader_charge_e": -0.45, "bader_charges_e": {"C1": -0.21, "C3": -0.07, "C5": -0.06, "C7": -0.05, "C9": -0.31}, "work_function_eV": {"clean": 5.43, "with_it": 4.6}, "d_band_centre_of_the_bonded_atoms_when_clean_eV": -1.77, "largest_move_of_a_slab_atom_Å": 0.22, "wavenumbers_cm-1": "776i 166 225 293 316 387 405 443 488 543 553 562 670 774 780 801 896 915 1005 1077 1153 1167 1315 1340 1382 1832 2947 3007 3041 3066", "structure_Å": "C1 0.00 0.00 1.67; H2 0.77 0.31 2.39; C3 -1.14 -0.77 2.15; H4 -0.94 -1.69 2.71; C5 -2.47 -0.24 2.27; H6 -3.20 -0.85 2.81; C7 -2.81 1.17 2.11; H8 -3.59 1.58 2.75; C9 -1.98 2.01 1.31; H10 -2.03 3.50 1.79; Rh(s) 0.73 -1.04 0.08; Rh(s) -0.55 1.28 0.16; Rh(s) -2.05 -1.09 0.21; Rh(s) -3.41 1.27 0.02; Rh(s) -2.00 3.64 0.16"}}, "run_times": ["a search for a fragment's poses with the learned potential PET-MAD (74 atoms): 489 s on 16 vCPUs (AMD EPYC).", "a search for a step's saddles with the learned potential PET-MAD (74 atoms): 1,144 s on 16 vCPUs (AMD EPYC).", "rev-vdW-DF2 search for a saddle and its ends in our DFT code, with the learned potential PET-MAD choosing the steps (74 atoms): 588 s on 16 vCPUs (AMD EPYC).", "rev-vdW-DF2 relaxation of a slab in our DFT code (64 atoms): 27 s on 16 vCPUs (AMD EPYC).", "rev-vdW-DF2 single point on a slab in our DFT code, with a search for lower electronic states, 3 runs (64 to 74 atoms): 21 to 365 s each on 16 vCPUs (AMD EPYC).", "r²SCAN+rVV10 single point on a slab in our DFT code, with a search for lower electronic states, 2 runs (64 to 74 atoms): 103 to 193 s each on 16 vCPUs (AMD EPYC).", "optB88-vdW single point on a slab in our DFT code, with a search for lower electronic states, 2 runs (64 to 74 atoms): 43 to 65 s each on 16 vCPUs (AMD EPYC).", "RPBE single point on a slab in our DFT code, with a search for lower electronic states, 2 runs (64 to 74 atoms): 26 to 58 s each on 16 vCPUs (AMD EPYC).", "searches for saddles and their ends with a learned potential, and not DFT (74 atoms): 19 s on one shared H100.", "rev-vdW-DF2 force constants of an adsorbate by finite differences in our DFT code, 2 runs (74 atoms): 535 to 547 s each on 16 vCPUs (AMD EPYC)."]}